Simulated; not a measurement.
{"series": "Substitutes for P, and its vacancy, at the 90° Shockley partial (P core; double period) in InP", "what_changes": "the defect", "about": "These values are gathered from the members' own records, and the series may have further members that aren't given here. A pair of members is compared in the methods that have both. The methods disagree on it if two put it in opposite orders, each by more than any stated margin, and it's otherwise too close to tell if one is within that margin. Signs are counted likewise. A percentage is null where the mean size is within the margin. Agreement between methods doesn't show that they're right.", "quantities": [{"quantity": "the binding energy at the best place found, with the Fermi level at mid-gap unless a note says otherwise, in eV (positive for attraction)", "methods_and_checks": ["Plane-wave PAW DFT, on periodic arrays of dislocations 1 to 4 nm apart. r²SCAN relaxed the structures, and the other methods are single points. This kind of calculation missed its small check against measurements. In Si, r²SCAN binds neutral O 44% and neutral B 90% more strongly than measured, and neutral Au 53% more weakly, though measurements average over sites. A weaker check of sites, mostly against images of nitride alloys, passed with 9 of 10: in eight cases in GaN, AlN and diamond (four from one experiment) r²SCAN puts the solute on the observed side of the core, as its size alone would, and in GaN it picks the dislocation that gathers more Al, but not the one that gathers more Mg. Binding energies in other hosts, and the charge levels, are unchecked."], "members": [{"member": "vacancy", "note": "Its charge is −1 at the core and +1 in the perfect crystal. Its record lists doubts.", "r²SCAN": 1.6, "HSE06": 1.43, "dielectric-dependent r²SCAN hybrid": 1.63}, {"member": "C", "note": "Its charge is −1 at the core and −1 in the perfect crystal. Its record lists doubts."}, {"member": "N", "r²SCAN": 0.68, "HSE06": 0.72, "dielectric-dependent r²SCAN hybrid": 0.72}, {"member": "O", "note": "Its charge is −1 at the core and +1 in the perfect crystal. Its record lists doubts.", "r²SCAN": 1.25, "HSE06": 1.13, "dielectric-dependent r²SCAN hybrid": 1.31}, {"member": "Si", "note": "Its charge is −1 at the core and −1 in the perfect crystal. Its record lists doubts.", "r²SCAN": 1.08, "HSE06": 1.11, "dielectric-dependent r²SCAN hybrid": 1.12}, {"member": "S", "note": "Its charge is +1 at the core and +1 in the perfect crystal. Its record lists doubts.", "r²SCAN": 0.0, "HSE06": -0.01, "dielectric-dependent r²SCAN hybrid": -0.01}, {"member": "Ga", "note": "Its record lists doubts.", "r²SCAN": 1.75, "HSE06": 1.91, "dielectric-dependent r²SCAN hybrid": 1.83}, {"member": "Ge", "note": "Its charge is −1 at the core and −1 in the perfect crystal. Its record lists doubts.", "r²SCAN": 1.01, "HSE06": 1.05, "dielectric-dependent r²SCAN hybrid": 1.04}, {"member": "As", "r²SCAN": 0.1, "HSE06": 0.1, "dielectric-dependent r²SCAN hybrid": 0.1}, {"member": "Se", "note": "Its charge is +1 at the core and +1 in the perfect crystal. Its record lists doubts."}, {"member": "In", "note": "Its charge is 0 at the core and +1 in the perfect crystal.", "r²SCAN": 2.05, "HSE06": 2.14, "dielectric-dependent r²SCAN hybrid": 2.14}, {"member": "Sb", "r²SCAN": 0.39, "HSE06": 0.4, "dielectric-dependent r²SCAN hybrid": 0.4}, {"member": "Te", "note": "Its charge is +1 at the core and +1 in the perfect crystal. Its record lists doubts.", "r²SCAN": -0.01, "HSE06": -0.01, "dielectric-dependent r²SCAN hybrid": -0.01}, {"member": "Bi", "r²SCAN": 0.54, "HSE06": 0.53, "dielectric-dependent r²SCAN hybrid": 0.54}]}]}